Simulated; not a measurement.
{"material": "V₂B₃ on Ge(111)", "family": "metallic compounds on silicon and germanium", "design": {"semiconductor": "Ge", "face": "(111)", "contact": "V2B3"}, "name": "V₂B₃ on Ge(111)", "semiconductor": "Ge", "semiconductor_face": "(111)", "contact": "V2B3", "contact_structure": "relaxed from COD 1510956", "contact_space_group": "Cmcm", "spin": "none, so any magnetic order is left out", "terminating_element": null, "segregated_element": null, "method": "Periodic cells of alternating semiconductor and contact, each with two interfaces and its own orientation of the contact, which takes the strain. The learned potential PET-MAD chose each cell's endings and arrangement. Our DFT code then relaxed all but the semiconductor's middle in r²SCAN (PAW, 480 eV). A barrier joins r²SCAN's Fermi level to the bulk's HSE06 band edges through the electrostatic potential in that middle, with spin–orbit coupling in the valence edge. It and the interface energy are means of the cell's two interfaces. The interface energy is against the bulk semiconductor and the strained contact, whose strain energy is the learned potential's, at the chemical potentials given, which are in the middle of any range that is left free, and against the pure element for any added atoms. That with no reservoir has each cell at the potentials that favour it least, of those that the two crystals allow. A relaxation has settled once its forces are under 0.12 eV/Å and the next step promises under 0.03 eV, or once they are under 0.35 eV/Å and two steps have gained under 0.03 eV.", "check_against_measurements": {"summary": "This method failed its comparison with measurements on such contacts. Against published barriers of 12 compound contacts on Si and Ge, half of them sputtered nitrides and most with one reading, it was 0.30 eV off (root mean square). The difference between two contacts was 0.36 eV off, which is worse than the 0.26 eV of predicting none, and had the right sign in only 7 of 18 pairs that differ by 0.2 eV or more. Three of the nitrides, including the worst miss, had an amorphous layer at the interface, which the calculation lacks, but it fails without them too. SiGe and interface energies are unchecked. So these values are this method's, and aren't known to be a real contact's.", "properties": {}}, "known_limit": "In the comparison with measurements, six of the seven contacts on Ge whose electron barriers were calculated under 0.35 eV measure 0.49 to 0.60 eV. So a low calculated electron barrier on Ge, or a high one for holes, is probably not a real contact's.", "notes": ["every interface is clean and at 0 K; the search lets the outer 3 to 4 Å of each crystal mix, which for a reactive metal can take up most or all of the contact, as that may be only 11 Å thick", "the search is short and can miss the lowest arrangement, and the barriers have no image lowering or band bending", "the k-mesh is shifted to leave out the zone's centre, so states at a band's very edge aren't sampled; a negative barrier means that the Fermi level lies in the band, and its size is rough", "VASP supplied the band edges' small steps from the k-mesh to the true extrema, and the spin–orbit shift"], "caution": "Some of these results are doubtful; see the notes after them.", "electron_barrier_eV": 0.74, "hole_barrier_eV": -0.09, "hse06_band_gap_eV": 0.65, "interface_energy_J_per_m2": 1.75, "interface_energy_with_no_reservoir_J_per_m2": 2.57, "values_are": "means over the cells", "cells_without_a_result": 0, "barrier_standard_error_eV": 0.1, "barrier_standard_error_is": "from the 0.14 eV by which such a contact's cells usually scatter", "chemical_potentials_against_the_elements_eV": {"Ge": 0.0, "V": -1.06, "B": -0.71}, "cells": [{"contact_face": "(010)", "contact_strains_percent": [3.6, -4.5], "area_angstrom2": 97.6, "formula": "B132Ge106V99", "electron_barrier_eV": 0.73, "hole_barrier_eV": -0.08, "interface_energy_J_per_m2": 1.76, "k_mesh": [4, 2, 1], "largest_force_eV_per_angstrom": 0.07, "relaxation_settled": true, "thickest_mixed_layer_angstrom": 0.0, "contact_atoms": 231, "contact_atoms_over_3.6_angstrom_from_the_semiconductors": 175, "structure_from_the_learned_potential": {"lattice_angstrom": [[0.0, 6.951, 0.0], [-14.047, -3.476, 0.0], [-0.431, -2.902, 43.653]], "species": ["V", "V", "V", "V", "V", "V", "V", "V", "V", "V", "V", "B", "B", "B", "B", "B", "B", "B", "B", "B", "B", "B", "B", "B", "B", "B", "B", "B", "B", "B", "B", "B", "B", "V", "V", "V", "V", "V", "V", "V", "V", "V", "V", "V", "Ge", "Ge", "Ge", "Ge", "Ge", "Ge", "Ge", "Ge", "Ge", "Ge", "Ge", "Ge", "Ge", "Ge", "Ge", "Ge", "Ge", "Ge", "Ge", "Ge", "Ge", "Ge", "Ge", "Ge", "Ge", "Ge", "Ge", "Ge", "Ge", "Ge", "Ge", "Ge", "Ge", "Ge", "Ge", "Ge", "Ge", "Ge", "Ge", "Ge", "Ge", "Ge", "Ge", "Ge", "Ge", "Ge", "Ge", "Ge", "Ge", "Ge", "Ge", "Ge", "Ge", "Ge", "Ge", "Ge", "Ge", "Ge", "Ge", "Ge", "Ge", "Ge", "Ge", "Ge", "Ge", "Ge", "Ge", "Ge", "Ge", "Ge", "Ge", "Ge", "Ge", "Ge", "Ge", "Ge", "Ge", "Ge", "Ge", "Ge", "Ge", "Ge", "Ge", "Ge", "Ge", "Ge", "Ge", "Ge", "Ge", "Ge", "Ge", "Ge", "Ge", "Ge", "Ge", "Ge", "Ge", "Ge", "Ge", "Ge", "Ge", "Ge", "Ge", "Ge", "Ge", "Ge", "V", "V", "V", "V", "V", "V", "V", "V", "V", "V", "V", "B", "B", "B", "B", "B", "B", "B", "B", "B", "B", "B", "B", "B", "B", "B", "B", "B", "B", "B", "B", "B", "B", "V", "V", "V", "V", "V", "V", "V", "V", "V", "V", "V", "B", "B", "B", "B", "B", "B", "B", "B", "B", "B", "B", "B", "B", "B", "B", "B", "B", "B", "B", "B", "B", "B", "V", "V", "V", "V", "V", "V", "V", "V", "V", "V", "V", "V", "V", "V", "V", "V", "V", "V", "V", "V", "V", "V", "B", "B", "B", "B", "B", "B", "B", "B", "B", "B", "B", "B", "B", "B", "B", "B", "B", "B", "B", "B", "B", "B", "V", "V", "V", "V", "V", "V", "V", "V", "V", "V", "V", "B", "B", "B", "B", "B", "B", "B", "B", "B", "B", "B", "B", "B", "B", "B", "B", "B", "B", "B", "B", "B", "B", "V", "V", "V", "V", "V", "V", "V", "V", "V", "V", "V", "B", "B", "B", "B", "B", "B", "B", "B", "B", "B", "B", "B", "B", "B", "B", "B", "B", "B", "B", "B", "B", "B", "V", "V", "V", "V", "V", "V", "V", "V", "V", "V", "V"], "cartesian_positions_angstrom": [[-7.568, 3.01, -15.151], [-8.849, -1.096, -15.146], [-6.282, 0.165, -15.149], [-10.125, 1.751, -15.14], [-5.001, 4.27, -15.142], [-11.401, -2.354, -15.129], [-3.723, 1.422, -15.132], [-2.451, 5.529, -15.123], [-12.676, 0.487, -15.105], [-1.178, 2.687, -15.107], [0.097, 6.8, -15.098], [-6.924, 5.064, -14.487], [-8.204, 0.959, -14.482], [-5.643, 2.213, -14.48], [-9.483, 3.804, -14.468], [-4.37, -0.631, -14.457], [-10.76, -0.301, -14.45], [-3.09, 3.472, -14.44], [-12.037, 2.539, -14.428], [-1.816, 0.633, -14.424], [-13.313, -1.568, -14.418], [-0.538, 4.742, -14.411], [-8.208, 4.436, -13.509], [-6.928, 1.588, -13.517], [-10.75, 3.181, -13.509], [-9.474, 0.328, -13.518], [-4.371, 2.839, -13.503], [-3.101, -0.006, -13.496], [-12.031, -0.923, -13.483], [-5.647, -1.26, -13.497], [-1.823, 4.1, -13.479], [-0.542, 1.267, -13.458], [-13.305, 1.907, -13.438], [-7.559, -0.471, -12.843], [-6.292, 3.64, -12.859], [-5.012, 0.81, -12.783], [-8.848, 2.366, -12.782], [-11.352, 1.138, -12.743], [-10.124, -1.713, -12.756], [-3.739, 4.892, -12.755], [-12.636, -2.963, -12.74], [-1.212, 6.145, -12.734], [-2.474, 2.029, -12.72], [0.089, 3.318, -12.711], [-8.16, 4.415, -11.225], [-5.689, -1.275, -11.144], [-6.925, 1.589, -11.222], [-9.317, 0.256, -11.116], [-10.666, 3.214, -11.092], [-4.512, 2.935, -11.09], [-13.299, 1.982, -11.118], [-11.996, -0.8, -11.09], [-0.481, 1.156, -11.078], [-3.204, -0.01, -11.097], [-1.88, 4.032, -11.085], [-8.115, 0.028, -8.738], [-5.836, 3.455, -8.779], [-8.007, 4.582, -7.98], [-0.02, 0.082, -8.701], [-10.128, 3.395, -8.621], [-12.055, -0.1, -8.621], [-3.925, 0.025, -8.638], [-1.964, 3.583, -8.597], [-14.002, 1.21, -7.809], [-6.016, 1.16, -7.858], [-10.079, 1.101, -7.762], [-1.988, 1.24, -7.767], [-3.967, 4.685, -7.757], [-12.069, -2.358, -7.743], [-8.027, 4.634, -5.325], [-4.013, 4.634, -5.325], [-6.02, 1.158, -5.325], [0.0, 4.634, -5.325], [-2.007, 1.158, -5.325], [-10.033, 1.158, -5.325], [-12.04, -2.317, -5.325], [-6.02, -1.158, -4.506], [-2.007, 5.793, -4.506], [-4.013, 2.317, -4.506], [-12.04, 2.317, -4.506], [0.0, 2.317, -4.506], [-8.027, 2.317, -4.506], [-10.033, -1.158, -4.506], [-6.02, -1.158, -2.048], [-2.007, 5.793, -2.048], [-4.013, 2.317, -2.048], [-12.04, 2.317, -2.048], [0.0, 2.317, -2.048], [-8.027, 2.317, -2.048], [-10.033, -1.158, -2.048], [-4.013, 0.0, -1.229], [0.0, 6.951, -1.229], [-2.007, 3.476, -1.229], [-10.033, 3.476, -1.229], [-12.04, 0.0, -1.229], [-6.02, 3.476, -1.229], [-8.027, 0.0, -1.229], [-4.013, 0.0, 1.229], [0.0, 6.951, 1.229], [-2.007, 3.476, 1.229], [-10.033, 3.476, 1.229], [-12.04, 0.0, 1.229], [-6.02, 3.476, 1.229], [-8.027, 0.0, 1.229], [-2.007, 1.158, 2.048], [-12.04, -2.317, 2.048], [0.0, 4.634, 2.048], [-8.027, 4.634, 2.048], [-10.033, 1.158, 2.048], [-4.013, 4.634, 2.048], [-6.02, 1.158, 2.048], [-2.007, 1.158, 4.506], [-12.04, -2.317, 4.506], [0.0, 4.634, 4.506], [-8.027, 4.634, 4.506], [-10.033, 1.158, 4.506], [-4.013, 4.634, 4.506], [-6.02, 1.158, 4.506], [0.0, 2.317, 5.325], [-10.033, -1.158, 5.325], [-12.04, 2.317, 5.325], [-6.02, -1.158, 5.325], [-8.027, 2.317, 5.325], [-2.007, 5.793, 5.325], [-4.013, 2.317, 5.325], [-9.99, -1.106, 7.752], [-4.046, 2.266, 7.758], [-6.048, -1.216, 7.778], [-11.999, 2.374, 7.776], [-8.049, 2.291, 7.794], [-2.009, 5.782, 7.828], [-6.039, 3.386, 8.603], [-4.085, -0.035, 8.619], [-10.001, 3.578, 8.613], [-11.942, 0.07, 8.629], [-14.056, -1.138, 7.99], [-8.012, -0.03, 8.734], [-2.165, 3.494, 8.748], [-13.98, 3.41, 8.786], [-7.422, -1.233, 11.085], [-6.034, 2.874, 11.091], [-4.694, -0.029, 11.098], [-8.638, 1.417, 11.106], [-9.956, 4.239, 11.094], [-3.378, 3.978, 11.094], [-11.286, 0.232, 11.097], [-0.957, 5.344, 11.182], [-12.601, 3.186, 11.132], [-2.192, 1.221, 11.134], [-13.776, -0.993, 11.216], [-7.999, 3.576, 12.732], [-5.427, 4.871, 12.737], [-6.691, 0.754, 12.748], [-10.582, 2.289, 12.763], [-11.823, -1.801, 12.782], [-9.316, -0.562, 12.763], [-4.168, 2.016, 12.767], [-2.889, 6.096, 12.79], [-13.103, 1.064, 12.798], [-1.61, 3.268, 12.86], [-0.339, 0.422, 12.866], [-7.361, -1.315, 13.433], [-8.64, 1.517, 13.427], [-2.254, 1.218, 13.466], [-6.082, 2.804, 13.457], [-9.915, 4.348, 13.467], [-12.47, 3.101, 13.489], [-4.8, -0.042, 13.472], [-3.53, 4.067, 13.477], [-11.198, 0.251, 13.488], [-0.974, 5.318, 13.492], [-13.741, -1.005, 13.486], [-7.364, 2.159, 14.345], [-6.086, -0.684, 14.351], [-8.632, -1.959, 14.351], [-4.812, 3.433, 14.364], [-9.909, 0.887, 14.361], [-11.186, 3.725, 14.377], [-3.529, 0.583, 14.376], [-12.467, -0.375, 14.391], [-2.257, 4.691, 14.397], [-13.742, 2.468, 14.403], [-0.979, 1.843, 14.407], [-7.998, 0.102, 15.223], [-6.722, 4.215, 15.228], [-9.274, 2.941, 15.232], [-5.446, 1.374, 15.24], [-4.172, 5.482, 15.248], [-10.55, -1.168, 15.25], [-11.826, 1.678, 15.258], [-2.896, 2.637, 15.258], [-1.616, -0.211, 15.266], [-13.102, -2.427, 15.265], [-0.335, 3.896, 15.269], [-6.086, -0.683, 16.096], [-4.81, 3.428, 16.104], [-3.531, 0.584, 16.111], [-8.634, -1.953, 16.095], [-7.362, 2.158, 16.092], [-11.188, 3.732, 16.112], [-9.91, 0.89, 16.102], [-13.744, 2.472, 16.127], [-12.467, -0.374, 16.12], [-2.254, 4.69, 16.123], [-0.977, 1.843, 16.127], [-7.36, -1.316, 17.047], [-6.087, 2.793, 17.048], [-4.81, -0.051, 17.053], [-9.91, 4.369, 17.053], [-8.635, 1.527, 17.049], [-12.465, 3.106, 17.068], [-11.187, 0.262, 17.059], [-0.976, 5.32, 17.074], [-13.744, -1.0, 17.073], [-3.534, 4.056, 17.063], [-2.256, 1.212, 17.07], [-5.448, 4.848, 17.698], [-4.172, 2.004, 17.703], [-2.894, 6.112, 17.708], [-7.997, 3.581, 17.695], [-6.723, 0.738, 17.695], [-10.547, 2.315, 17.702], [-9.271, -0.528, 17.697], [-13.103, 1.052, 17.712], [-11.824, -1.792, 17.707], [-1.616, 3.267, 17.713], [-0.336, 0.422, 17.714], [-7.359, -1.316, 19.364], [-6.083, 2.792, 19.365], [-4.807, -0.051, 19.368], [-9.912, 4.371, 19.367], [-8.636, 1.528, 19.365], [-12.466, 3.107, 19.374], [-11.189, 0.264, 19.37], [-0.975, 5.32, 19.377], [-13.744, -1.0, 19.377], [-3.53, 4.056, 19.372], [-2.252, 1.212, 19.375], [-5.444, 4.846, 20.003], [-4.167, 2.003, 20.005], [-2.89, 6.111, 20.008], [-7.997, 3.582, 20.001], [-6.72, 0.738, 20.001], [-10.551, 2.317, 20.005], [-9.274, -0.526, 20.002], [-13.105, 1.054, 20.01], [-11.828, -1.79, 20.007], [-1.613, 3.266, 20.01], [-0.336, 0.422, 20.011], [-6.72, 4.214, 20.952], [-5.444, 1.37, 20.953], [-4.167, 5.478, 20.955], [-9.273, 2.949, 20.952], [-7.997, 0.106, 20.951], [-11.827, 1.685, 20.957], [-10.55, -1.158, 20.955], [-0.335, 3.897, 20.96], [-13.104, -2.422, 20.959], [-2.89, 2.634, 20.958], [-1.613, -0.21, 20.96], [-6.082, -0.685, 21.825], [-4.805, 3.423, 21.826], [-3.528, 0.579, 21.828], [-8.636, -1.949, 21.824], [-7.359, 2.159, 21.824], [-11.19, 3.739, 21.828], [-9.913, 0.895, 21.826], [-13.744, 2.475, 21.831], [-12.467, -0.369, 21.83], [-2.251, 4.686, 21.83], [-0.974, 1.843, 21.831], [-6.719, 4.213, 22.668], [-5.442, 1.37, 22.67], [-4.164, 5.477, 22.672], [-9.274, 2.949, 22.669], [-7.997, 0.106, 22.668], [-11.829, 1.685, 22.674], [-10.552, -1.159, 22.671], [-0.335, 3.897, 22.677], [-13.105, -2.422, 22.676], [-2.888, 2.634, 22.674], [-1.611, -0.21, 22.676], [-5.441, 4.845, 23.552], [-4.164, 2.001, 23.555], [-2.887, 6.108, 23.558], [-7.996, 3.582, 23.549], [-6.719, 0.738, 23.55], [-10.551, 2.318, 23.553], [-9.274, -0.526, 23.551], [-13.105, 1.054, 23.56], [-11.828, -1.789, 23.557], [-1.611, 3.265, 23.56], [-0.335, 0.422, 23.561], [-6.079, 2.791, 24.395], [-4.802, -0.053, 24.397], [-3.524, 4.055, 24.401], [-8.636, 1.528, 24.394], [-7.358, -1.316, 24.394], [-11.191, 0.264, 24.399], [-9.914, 4.372, 24.396], [-13.744, -1.0, 24.404], [-12.468, 3.108, 24.402], [-2.248, 1.211, 24.404], [-0.973, 5.319, 24.405], [-5.44, 4.845, 25.268], [-4.162, 2.001, 25.272], [-2.885, 6.108, 25.276], [-7.997, 3.582, 25.264], [-6.718, 0.738, 25.265], [-10.554, 2.32, 25.27], [-9.276, -0.525, 25.266], [-13.108, 1.055, 25.279], [-11.832, -1.788, 25.275], [-1.61, 3.265, 25.28], [-0.335, 0.423, 25.281], [-6.719, 4.214, 26.209], [-5.441, 1.369, 26.212], [-4.163, 5.476, 26.218], [-9.275, 2.953, 26.21], [-7.997, 0.108, 26.208], [-11.83, 1.689, 26.221], [-10.553, -1.154, 26.215], [-0.335, 3.899, 26.232], [-13.106, -2.419, 26.228], [-2.886, 2.632, 26.224], [-1.611, -0.21, 26.229], [-4.8, 3.424, 26.852], [-3.523, 0.579, 26.859], [-2.248, 4.687, 26.868], [-7.357, 2.161, 26.846], [-6.079, -0.682, 26.847], [-9.915, 0.898, 26.847], [-8.636, -1.948, 26.844], [-12.468, -0.365, 26.867], [-11.192, 3.744, 26.856], [-0.972, 1.844, 26.875], [-13.744, 2.478, 26.872]]}, "structure_relaxed_in_r2scan": {"lattice_angstrom": [[0.0, 6.951, 0.0], [-14.047, -3.476, 0.0], [-0.43, -2.905, 43.686]], "species": ["V", "V", "V", "V", "V", "V", "V", "V", "V", "V", "V", "B", "B", "B", "B", "B", "B", "B", "B", "B", "B", "B", "B", "B", "B", "B", "B", "B", "B", "B", "B", "B", "B", "V", "V", "V", "V", "V", "V", "V", "V", "V", "V", "V", "Ge", "Ge", "Ge", "Ge", "Ge", "Ge", "Ge", "Ge", "Ge", "Ge", "Ge", "Ge", "Ge", "Ge", "Ge", "Ge", "Ge", "Ge", "Ge", "Ge", "Ge", "Ge", "Ge", "Ge", "Ge", "Ge", "Ge", "Ge", "Ge", "Ge", "Ge", "Ge", "Ge", "Ge", "Ge", "Ge", "Ge", "Ge", "Ge", "Ge", "Ge", "Ge", "Ge", "Ge", "Ge", "Ge", "Ge", "Ge", "Ge", "Ge", "Ge", "Ge", "Ge", "Ge", "Ge", "Ge", "Ge", "Ge", "Ge", "Ge", "Ge", "Ge", "Ge", "Ge", "Ge", "Ge", "Ge", "Ge", "Ge", "Ge", "Ge", "Ge", "Ge", "Ge", "Ge", "Ge", "Ge", "Ge", "Ge", "Ge", "Ge", "Ge", "Ge", "Ge", "Ge", "Ge", "Ge", "Ge", "Ge", "Ge", "Ge", "Ge", "Ge", "Ge", "Ge", "Ge", "Ge", "Ge", "Ge", "Ge", "Ge", "Ge", "Ge", "Ge", "Ge", "Ge", "V", "V", "V", "V", "V", "V", "V", "V", "V", "V", "V", "B", "B", "B", "B", "B", "B", "B", "B", "B", "B", "B", "B", "B", "B", "B", "B", "B", "B", "B", "B", "B", "B", "V", "V", "V", "V", "V", "V", "V", "V", "V", "V", "V", "B", "B", "B", "B", "B", "B", "B", "B", "B", "B", "B", "B", "B", "B", "B", "B", "B", "B", "B", "B", "B", "B", "V", "V", "V", "V", "V", "V", "V", "V", "V", "V", "V", "V", "V", "V", "V", "V", "V", "V", "V", "V", "V", "V", "B", "B", "B", "B", "B", "B", "B", "B", "B", "B", "B", "B", "B", "B", "B", "B", "B", "B", "B", "B", "B", "B", "V", "V", "V", "V", "V", "V", "V", "V", "V", "V", "V", "B", "B", "B", "B", "B", "B", "B", "B", "B", "B", "B", "B", "B", "B", "B", "B", "B", "B", "B", "B", "B", "B", "V", "V", "V", "V", "V", "V", "V", "V", "V", "V", "V", "B", "B", "B", "B", "B", "B", "B", "B", "B", "B", "B", "B", "B", "B", "B", "B", "B", "B", "B", "B", "B", "B", "V", "V", "V", "V", "V", "V", "V", "V", "V", "V", "V"], "cartesian_positions_angstrom": [[-7.569, 3.01, -15.164], [-8.851, -1.096, -15.161], [-6.284, 0.166, -15.159], [-10.128, 1.749, -15.152], [-5.003, 4.272, -15.152], [-11.405, -2.354, -15.139], [-3.728, 1.427, -15.139], [-2.455, 5.532, -15.13], [-12.682, 0.489, -15.12], [-1.181, 2.69, -15.118], [0.094, 6.802, -15.11], [-6.927, 5.063, -14.496], [-8.206, 0.958, -14.493], [-5.647, 2.218, -14.484], [-9.486, 3.804, -14.485], [-4.373, -0.627, -14.466], [-10.764, -0.299, -14.469], [-3.095, 3.477, -14.453], [-12.041, 2.539, -14.446], [-1.818, 0.635, -14.44], [-13.317, -1.569, -14.443], [-0.542, 4.748, -14.434], [-8.216, 4.432, -13.516], [-6.931, 1.589, -13.518], [-10.752, 3.177, -13.517], [-9.48, 0.32, -13.521], [-4.369, 2.845, -13.501], [-3.103, 0.002, -13.499], [-12.038, -0.918, -13.496], [-5.648, -1.255, -13.5], [-1.826, 4.103, -13.49], [-0.546, 1.268, -13.465], [-13.31, 1.908, -13.451], [-7.559, -0.473, -12.864], [-6.295, 3.644, -12.869], [-5.017, 0.82, -12.786], [-8.854, 2.351, -12.804], [-11.354, 1.148, -12.758], [-10.14, -1.714, -12.766], [-3.736, 4.904, -12.747], [-12.628, -2.956, -12.76], [-1.224, 6.138, -12.744], [-2.475, 2.031, -12.72], [0.082, 3.32, -12.745], [-8.191, 4.404, -11.253], [-5.682, -1.261, -11.094], [-6.947, 1.569, -11.172], [-9.342, 0.275, -11.144], [-10.681, 3.221, -11.103], [-4.513, 2.925, -11.107], [-13.301, 1.977, -11.082], [-12.024, -0.788, -11.097], [-0.49, 1.147, -11.082], [-3.223, -0.022, -11.098], [-1.868, 4.021, -11.082], [-8.098, 0.053, -8.758], [-5.846, 3.475, -8.773], [-8.002, 4.605, -7.972], [-0.01, 0.07, -8.676], [-10.114, 3.419, -8.638], [-12.058, -0.065, -8.634], [-3.943, 0.023, -8.642], [-1.97, 3.572, -8.596], [-14.018, 1.208, -7.785], [-6.018, 1.17, -7.846], [-10.063, 1.116, -7.77], [-1.989, 1.216, -7.765], [-3.97, 4.678, -7.75], [-12.057, -2.335, -7.744], [-8.027, 4.634, -5.325], [-4.013, 4.634, -5.325], [-6.02, 1.158, -5.325], [0.0, 4.634, -5.325], [-2.007, 1.158, -5.325], [-10.033, 1.158, -5.325], [-12.04, -2.317, -5.325], [-6.02, -1.158, -4.506], [-2.007, 5.793, -4.506], [-4.013, 2.317, -4.506], [-12.04, 2.317, -4.506], [0.0, 2.317, -4.506], [-8.027, 2.317, -4.506], [-10.033, -1.158, -4.506], [-6.02, -1.158, -2.048], [-2.007, 5.793, -2.048], [-4.013, 2.317, -2.048], [-12.04, 2.317, -2.048], [0.0, 2.317, -2.048], [-8.027, 2.317, -2.048], [-10.033, -1.158, -2.048], [-4.013, 0.0, -1.229], [0.0, 6.951, -1.229], [-2.007, 3.476, -1.229], [-10.033, 3.476, -1.229], [-12.04, 0.0, -1.229], [-6.02, 3.476, -1.229], [-8.027, 0.0, -1.229], [-4.013, 0.0, 1.229], [0.0, 6.951, 1.229], [-2.007, 3.476, 1.229], [-10.033, 3.476, 1.229], [-12.04, 0.0, 1.229], [-6.02, 3.476, 1.229], [-8.027, 0.0, 1.229], [-2.007, 1.158, 2.048], [-12.04, -2.317, 2.048], [0.0, 4.634, 2.048], [-8.027, 4.634, 2.048], [-10.033, 1.158, 2.048], [-4.013, 4.634, 2.048], [-6.02, 1.158, 2.048], [-2.007, 1.158, 4.506], [-12.04, -2.317, 4.506], [0.0, 4.634, 4.506], [-8.027, 4.634, 4.506], [-10.033, 1.158, 4.506], [-4.013, 4.634, 4.506], [-6.02, 1.158, 4.506], [0.0, 2.317, 5.325], [-10.033, -1.158, 5.325], [-12.04, 2.317, 5.325], [-6.02, -1.158, 5.325], [-8.027, 2.317, 5.325], [-2.007, 5.793, 5.325], [-4.013, 2.317, 5.325], [-10.005, -1.136, 7.74], [-4.053, 2.271, 7.744], [-6.045, -1.205, 7.768], [-12.022, 2.356, 7.779], [-8.051, 2.274, 7.774], [-2.019, 5.774, 7.81], [-6.047, 3.38, 8.592], [-4.075, -0.029, 8.623], [-10.014, 3.545, 8.619], [-11.949, 0.042, 8.64], [-14.06, -1.153, 7.963], [-8.016, -0.043, 8.677], [-2.164, 3.471, 8.734], [-14.013, 3.39, 8.768], [-7.414, -1.215, 11.06], [-6.05, 2.881, 11.07], [-4.685, -0.016, 11.094], [-8.658, 1.423, 11.066], [-9.944, 4.229, 11.084], [-3.375, 3.987, 11.088], [-11.292, 0.219, 11.1], [-0.942, 5.377, 11.126], [-12.591, 3.166, 11.142], [-2.195, 1.235, 11.046], [-13.767, -1.001, 11.212], [-7.997, 3.58, 12.751], [-5.434, 4.862, 12.734], [-6.695, 0.758, 12.743], [-10.572, 2.294, 12.772], [-11.813, -1.797, 12.778], [-9.312, -0.56, 12.767], [-4.165, 2.008, 12.75], [-2.877, 6.097, 12.78], [-13.105, 1.072, 12.801], [-1.61, 3.263, 12.858], [-0.35, 0.422, 12.872], [-7.358, -1.318, 13.442], [-8.641, 1.523, 13.438], [-2.256, 1.216, 13.472], [-6.082, 2.801, 13.46], [-9.912, 4.35, 13.474], [-12.47, 3.108, 13.485], [-4.799, -0.049, 13.465], [-3.533, 4.064, 13.473], [-11.198, 0.258, 13.484], [-0.973, 5.314, 13.491], [-13.738, -1.006, 13.486], [-7.362, 2.158, 14.355], [-6.084, -0.682, 14.354], [-8.631, -1.956, 14.362], [-4.81, 3.432, 14.365], [-9.909, 0.889, 14.366], [-11.186, 3.726, 14.382], [-3.531, 0.586, 14.374], [-12.464, -0.377, 14.391], [-2.259, 4.692, 14.394], [-13.742, 2.469, 14.403], [-0.979, 1.845, 14.407], [-7.997, 0.103, 15.232], [-6.722, 4.216, 15.235], [-9.271, 2.94, 15.244], [-5.445, 1.373, 15.238], [-4.17, 5.483, 15.252], [-10.548, -1.167, 15.251], [-11.828, 1.677, 15.263], [-2.897, 2.64, 15.265], [-1.617, -0.21, 15.272], [-13.103, -2.429, 15.277], [-0.336, 3.896, 15.276], [-6.084, -0.684, 16.094], [-4.81, 3.426, 16.102], [-3.532, 0.581, 16.11], [-8.634, -1.951, 16.098], [-7.359, 2.157, 16.093], [-11.187, 3.734, 16.113], [-9.91, 0.892, 16.102], [-13.744, 2.474, 16.126], [-12.465, -0.372, 16.12], [-2.254, 4.687, 16.121], [-0.976, 1.843, 16.126], [-7.358, -1.317, 17.05], [-6.085, 2.791, 17.052], [-4.81, -0.052, 17.057], [-9.91, 4.369, 17.058], [-8.634, 1.525, 17.053], [-12.464, 3.106, 17.074], [-11.186, 0.262, 17.064], [-0.976, 5.317, 17.076], [-13.743, -1.001, 17.076], [-3.533, 4.054, 17.066], [-2.256, 1.209, 17.072], [-5.448, 4.846, 17.698], [-4.172, 2.001, 17.703], [-2.896, 6.108, 17.708], [-7.996, 3.579, 17.693], [-6.723, 0.737, 17.693], [-10.545, 2.314, 17.703], [-9.27, -0.529, 17.696], [-13.103, 1.052, 17.712], [-11.824, -1.792, 17.709], [-1.616, 3.263, 17.714], [-0.337, 0.421, 17.715], [-7.359, -1.317, 19.37], [-6.082, 2.79, 19.37], [-4.805, -0.053, 19.374], [-9.913, 4.37, 19.373], [-8.636, 1.526, 19.37], [-12.467, 3.107, 19.382], [-11.19, 0.262, 19.377], [-0.974, 5.318, 19.382], [-13.743, -1.001, 19.382], [-3.529, 4.056, 19.377], [-2.253, 1.212, 19.381], [-5.444, 4.845, 20.005], [-4.168, 2.002, 20.008], [-2.89, 6.109, 20.011], [-7.997, 3.58, 20.003], [-6.72, 0.737, 20.003], [-10.551, 2.316, 20.008], [-9.274, -0.528, 20.005], [-13.105, 1.052, 20.013], [-11.828, -1.792, 20.011], [-1.613, 3.265, 20.014], [-0.336, 0.421, 20.014], [-6.721, 4.212, 20.962], [-5.444, 1.369, 20.964], [-4.168, 5.477, 20.966], [-9.274, 2.948, 20.963], [-7.997, 0.105, 20.962], [-11.828, 1.684, 20.968], [-10.55, -1.159, 20.966], [-0.336, 3.896, 20.971], [-13.105, -2.423, 20.971], [-2.891, 2.633, 20.969], [-1.614, -0.21, 20.971], [-6.082, -0.685, 21.831], [-4.805, 3.422, 21.833], [-3.528, 0.578, 21.836], [-8.636, -1.949, 21.83], [-7.358, 2.159, 21.829], [-11.19, 3.74, 21.834], [-9.913, 0.895, 21.832], [-13.744, 2.476, 21.838], [-12.467, -0.368, 21.836], [-2.251, 4.685, 21.837], [-0.975, 1.842, 21.838], [-6.719, 4.212, 22.679], [-5.442, 1.368, 22.681], [-4.165, 5.476, 22.684], [-9.275, 2.949, 22.68], [-7.997, 0.105, 22.679], [-11.83, 1.684, 22.685], [-10.553, -1.158, 22.683], [-0.336, 3.896, 22.688], [-13.106, -2.423, 22.688], [-2.889, 2.634, 22.686], [-1.612, -0.21, 22.688], [-5.442, 4.844, 23.57], [-4.165, 2.0, 23.573], [-2.888, 6.108, 23.576], [-7.997, 3.581, 23.567], [-6.72, 0.737, 23.568], [-10.552, 2.317, 23.57], [-9.275, -0.526, 23.568], [-13.106, 1.053, 23.577], [-11.83, -1.79, 23.574], [-1.612, 3.265, 23.578], [-0.336, 0.422, 23.579], [-6.08, 2.79, 24.416], [-4.803, -0.054, 24.42], [-3.526, 4.055, 24.423], [-8.636, 1.528, 24.416], [-7.358, -1.317, 24.415], [-11.192, 0.264, 24.42], [-9.914, 4.371, 24.418], [-13.745, -1.0, 24.428], [-12.469, 3.107, 24.425], [-2.25, 1.211, 24.426], [-0.974, 5.318, 24.428], [-5.44, 4.844, 25.286], [-4.163, 2.0, 25.291], [-2.886, 6.107, 25.296], [-7.997, 3.581, 25.282], [-6.719, 0.737, 25.284], [-10.555, 2.318, 25.287], [-9.276, -0.526, 25.284], [-13.108, 1.053, 25.297], [-11.832, -1.789, 25.292], [-1.61, 3.265, 25.299], [-0.336, 0.422, 25.3], [-6.72, 4.213, 26.236], [-5.442, 1.369, 26.239], [-4.164, 5.475, 26.246], [-9.275, 2.949, 26.235], [-7.997, 0.105, 26.234], [-11.83, 1.686, 26.246], [-10.553, -1.157, 26.24], [-0.336, 3.897, 26.26], [-13.107, -2.421, 26.255], [-2.888, 2.632, 26.251], [-1.612, -0.212, 26.256], [-4.802, 3.423, 26.874], [-3.527, 0.578, 26.882], [-2.25, 4.684, 26.891], [-7.358, 2.159, 26.872], [-6.079, -0.683, 26.873], [-9.915, 0.895, 26.868], [-8.637, -1.95, 26.867], [-12.469, -0.367, 26.887], [-11.192, 3.74, 26.875], [-0.974, 1.843, 26.895], [-13.745, 2.475, 26.892]]}}, {"contact_face": "(010)", "contact_strains_percent": [-1.4, -5.5], "area_angstrom2": 83.7, "formula": "B80Ge92V60", "electron_barrier_eV": 0.75, "hole_barrier_eV": -0.1, "interface_energy_J_per_m2": 1.74, "k_mesh": [4, 4, 1], "largest_force_eV_per_angstrom": 0.105, "relaxation_settled": true, "thickest_mixed_layer_angstrom": 0.0, "contact_atoms": 140, "contact_atoms_over_3.6_angstrom_from_the_semiconductors": 100, "structure_from_the_learned_potential": {"lattice_angstrom": [[-8.027, 0.0, 0.0], [2.007, -10.427, 0.0], [4.003, -2.419, 37.445]], "species": ["V", "V", "V", "V", "V", "V", "V", "V", "V", "V", "B", "B", "B", "B", "B", "B", "B", "B", "B", "B", "B", "B", "B", "B", "B", "B", "B", "B", "B", "B", "V", "V", "V", "V", "V", "V", "V", "V", "V", "V", "Ge", "Ge", "Ge", "Ge", "Ge", "Ge", "Ge", "Ge", "Ge", "Ge", "Ge", "Ge", "Ge", "Ge", "Ge", "Ge", "Ge", "Ge", "Ge", "Ge", "Ge", "Ge", "Ge", "Ge", "Ge", "Ge", "Ge", "Ge", "Ge", "Ge", "Ge", "Ge", "Ge", "Ge", "Ge", "Ge", "Ge", "Ge", "Ge", "Ge", "Ge", "Ge", "Ge", "Ge", "Ge", "Ge", "Ge", "Ge", "Ge", "Ge", "Ge", "Ge", "Ge", "Ge", "Ge", "Ge", "Ge", "Ge", "Ge", "Ge", "Ge", "Ge", "Ge", "Ge", "Ge", "Ge", "Ge", "Ge", "Ge", "Ge", "Ge", "Ge", "Ge", "Ge", "Ge", "Ge", "Ge", "Ge", "Ge", "Ge", "Ge", "Ge", "Ge", "Ge", "Ge", "Ge", "Ge", "Ge", "Ge", "Ge", "Ge", "Ge", "V", "V", "V", "V", "V", "V", "V", "V", "V", "V", "B", "B", "B", "B", "B", "B", "B", "B", "B", "B", "B", "B", "B", "B", "B", "B", "B", "B", "B", "B", "V", "V", "V", "V", "V", "V", "V", "V", "V", "V", "B", "B", "B", "B", "B", "B", "B", "B", "B", "B", "B", "B", "B", "B", "B", "B", "B", "B", "B", "B", "V", "V", "V", "V", "V", "V", "V", "V", "V", "V", "V", "V", "V", "V", "V", "V", "V", "V", "V", "V", "B", "B", "B", "B", "B", "B", "B", "B", "B", "B", "B", "B", "B", "B", "B", "B", "B", "B", "B", "B"], "cartesian_positions_angstrom": [[-5.001, -5.056, -15.394], [-0.988, -5.056, -15.394], [-2.998, -7.148, -15.388], [1.015, -7.148, -15.388], [-7.003, -2.965, -15.386], [-2.99, -2.965, -15.386], [-0.989, -9.231, -15.378], [-5.002, -9.231, -15.378], [-4.998, -0.882, -15.376], [-0.985, -0.882, -15.376], [-2.994, -5.056, -14.52], [-7.008, -5.056, -14.52], [-5.007, -7.153, -14.505], [-0.994, -7.153, -14.505], [-0.981, -2.959, -14.502], [-4.994, -2.959, -14.502], [-2.99, -0.88, -14.481], [-7.004, -0.88, -14.481], [-2.996, -9.235, -14.485], [1.017, -9.235, -14.485], [-1.995, -6.103, -13.603], [-6.008, -6.103, -13.603], [-4.002, -8.191, -13.608], [0.011, -8.191, -13.608], [-5.998, -1.918, -13.596], [-1.984, -1.918, -13.596], [0.02, -4.009, -13.608], [-3.994, -4.009, -13.608], [-1.99, -10.27, -13.594], [-6.004, -10.27, -13.594], [-1.988, -4.012, -12.913], [-6.001, -4.012, -12.913], [-4.002, -6.099, -12.908], [0.012, -6.099, -12.908], [-3.993, -1.931, -12.82], [0.021, -1.931, -12.82], [-1.993, -8.193, -12.827], [-6.006, -8.193, -12.827], [-3.998, -10.262, -12.8], [0.016, -10.262, -12.8], [-6.004, -6.045, -11.226], [-1.991, -6.045, -11.226], [-3.991, -4.061, -11.11], [0.023, -4.061, -11.11], [0.013, -8.019, -11.099], [-4.0, -8.019, -11.099], [-6.0, -2.091, -11.088], [-1.986, -2.091, -11.088], [-1.989, -10.292, -11.077], [-6.002, -10.292, -11.077], [-6.02, -3.348, -8.743], [-2.007, -3.349, -8.743], [-6.017, -5.785, -7.947], [-2.004, -5.785, -7.946], [0.003, -7.068, -8.684], [-4.01, -7.068, -8.684], [0.007, -0.009, -8.575], [-4.007, -0.009, -8.575], [0.002, -2.318, -7.758], [-4.012, -2.318, -7.758], [0.006, -9.304, -7.741], [-4.007, -9.304, -7.741], [0.0, -2.317, -5.325], [0.0, -9.268, -5.325], [-4.013, -2.317, -5.325], [-4.013, -9.268, -5.325], [-6.02, -5.793, -5.325], [-2.007, -5.793, -5.325], [-6.02, -1.158, -4.506], [-6.02, -8.11, -4.506], [-2.007, -1.158, -4.506], [-2.007, -8.11, -4.506], [-4.013, -4.634, -4.506], [0.0, -4.634, -4.506], [-6.02, -1.158, -2.048], [-6.02, -8.11, -2.048], [-2.007, -1.158, -2.048], [-2.007, -8.11, -2.048], [-4.013, -4.634, -2.048], [0.0, -4.634, -2.048], [-4.013, 0.0, -1.229], [-4.013, -6.951, -1.229], [0.0, 0.0, -1.229], [0.0, -6.951, -1.229], [-2.007, -3.476, -1.229], [-6.02, -3.476, -1.229], [-4.013, 0.0, 1.229], [-4.013, -6.951, 1.229], [0.0, 0.0, 1.229], [0.0, -6.951, 1.229], [-2.007, -3.476, 1.229], [-6.02, -3.476, 1.229], [0.0, -9.268, 2.048], [-2.007, -5.793, 2.048], [-4.013, -9.268, 2.048], [-6.02, -5.793, 2.048], [0.0, -2.317, 2.048], [-4.013, -2.317, 2.048], [0.0, -9.268, 4.506], [-2.007, -5.793, 4.506], [-4.013, -9.268, 4.506], [-6.02, -5.793, 4.506], [0.0, -2.317, 4.506], [-4.013, -2.317, 4.506], [-6.02, -8.11, 5.325], [0.0, -4.634, 5.325], [-2.007, -8.11, 5.325], [-4.013, -4.634, 5.325], [-6.02, -1.158, 5.325], [-2.007, -1.158, 5.325], [-2.01, -1.124, 7.744], [-6.023, -1.124, 7.744], [-2.014, -8.107, 7.76], [-6.028, -8.107, 7.76], [-6.023, -10.418, 8.574], [-2.01, -10.418, 8.574], [-6.025, -3.364, 8.68], [-2.012, -3.364, 8.68], [-0.005, -4.646, 7.941], [-4.018, -4.646, 7.941], [-4.022, -7.078, 8.75], [-0.009, -7.078, 8.75], [0.005, -0.148, 11.076], [-4.008, -0.148, 11.076], [0.001, -8.364, 11.093], [-4.012, -8.364, 11.093], [-1.998, -2.425, 11.097], [-6.012, -2.425, 11.097], [-2.0, -6.38, 11.108], [-6.013, -6.38, 11.108], [0.008, -4.398, 11.232], [-4.005, -4.398, 11.232], [-2.002, -0.186, 12.806], [-6.015, -0.186, 12.806], [-4.006, -2.254, 12.835], [0.008, -2.254, 12.835], [-6.021, -8.516, 12.828], [-2.007, -8.516, 12.828], [-1.998, -4.347, 12.914], [-6.012, -4.347, 12.914], [-4.011, -6.437, 12.92], [0.002, -6.437, 12.92], [-4.008, -0.175, 13.605], [0.005, -0.175, 13.605], [-6.019, -6.437, 13.617], [-2.006, -6.437, 13.617], [-0.002, -8.528, 13.605], [-4.015, -8.528, 13.605], [-1.997, -2.254, 13.619], [-6.01, -2.254, 13.619], [-4.004, -4.342, 13.611], [0.009, -4.342, 13.611], [-3.003, -1.212, 14.494], [-7.016, -1.212, 14.494], [1.004, -9.567, 14.488], [-3.01, -9.567, 14.488], [-1.005, -7.487, 14.51], [-5.018, -7.487, 14.51], [-5.005, -3.294, 14.512], [-0.991, -3.294, 14.512], [1.008, -5.39, 14.527], [-3.005, -5.39, 14.527], [-1.001, -9.564, 15.384], [-5.014, -9.564, 15.384], [-0.997, -1.216, 15.387], [-5.01, -1.216, 15.387], [1.004, -7.481, 15.393], [-3.009, -7.481, 15.393], [-3.001, -3.299, 15.395], [-7.014, -3.299, 15.395], [-5.011, -5.39, 15.401], [-0.998, -5.39, 15.401], [-0.994, -3.302, 16.264], [1.006, -9.563, 16.254], [-3.004, -1.218, 16.257], [-5.008, -3.302, 16.264], [1.009, -5.389, 16.27], [-1.002, -7.479, 16.262], [-3.008, -9.563, 16.254], [-7.017, -1.218, 16.257], [-3.005, -5.389, 16.27], [-5.015, -7.479, 16.262], [-2.001, -2.26, 17.198], [0.003, -8.521, 17.196], [-4.009, -0.177, 17.194], [-6.014, -2.26, 17.198], [0.006, -4.345, 17.204], [-2.002, -6.435, 17.202], [-4.01, -8.521, 17.196], [0.004, -0.177, 17.194], [-4.008, -4.345, 17.204], [-6.016, -6.435, 17.202], [-2.001, -4.345, 17.913], [-2.003, -0.177, 17.908], [-4.008, -2.259, 17.911], [-6.014, -4.345, 17.913], [0.004, -6.434, 17.911], [-2.003, -8.521, 17.908], [-6.016, -0.177, 17.908], [0.005, -2.259, 17.911], [-4.009, -6.434, 17.911], [-6.017, -8.521, 17.908], [-2.001, -2.261, 19.545], [0.004, -8.519, 19.539], [-4.009, -0.178, 19.542], [-6.014, -2.261, 19.545], [0.007, -4.343, 19.544], [-2.001, -6.43, 19.541], [-4.009, -8.519, 19.539], [0.004, -0.178, 19.542], [-4.007, -4.343, 19.544], [-6.014, -6.43, 19.541], [-2.0, -4.344, 20.257], [-2.002, -0.178, 20.254], [-4.007, -2.262, 20.259], [-6.013, -4.344, 20.257], [0.006, -6.43, 20.251], [-2.002, -8.52, 20.249], [-6.016, -0.178, 20.254], [0.006, -2.262, 20.259], [-4.007, -6.43, 20.251], [-6.016, -8.52, 20.249], [-3.002, -3.302, 21.199], [-1.002, -9.563, 21.188], [-5.013, -1.221, 21.196], [-7.016, -3.302, 21.199], [-0.994, -5.386, 21.19], [-3.005, -7.476, 21.182], [-5.015, -9.563, 21.188], [-0.999, -1.221, 21.196], [-5.008, -5.386, 21.19], [1.008, -7.476, 21.182]]}, "structure_relaxed_in_r2scan": {"lattice_angstrom": [[-8.027, 0.0, 0.0], [2.007, -10.427, 0.0], [4.003, -2.424, 37.499]], "species": ["V", "V", "V", "V", "V", "V", "V", "V", "V", "V", "B", "B", "B", "B", "B", "B", "B", "B", "B", "B", "B", "B", "B", "B", "B", "B", "B", "B", "B", "B", "V", "V", "V", "V", "V", "V", "V", "V", "V", "V", "Ge", "Ge", "Ge", "Ge", "Ge", "Ge", "Ge", "Ge", "Ge", "Ge", "Ge", "Ge", "Ge", "Ge", "Ge", "Ge", "Ge", "Ge", "Ge", "Ge", "Ge", "Ge", "Ge", "Ge", "Ge", "Ge", "Ge", "Ge", "Ge", "Ge", "Ge", "Ge", "Ge", "Ge", "Ge", "Ge", "Ge", "Ge", "Ge", "Ge", "Ge", "Ge", "Ge", "Ge", "Ge", "Ge", "Ge", "Ge", "Ge", "Ge", "Ge", "Ge", "Ge", "Ge", "Ge", "Ge", "Ge", "Ge", "Ge", "Ge", "Ge", "Ge", "Ge", "Ge", "Ge", "Ge", "Ge", "Ge", "Ge", "Ge", "Ge", "Ge", "Ge", "Ge", "Ge", "Ge", "Ge", "Ge", "Ge", "Ge", "Ge", "Ge", "Ge", "Ge", "Ge", "Ge", "Ge", "Ge", "Ge", "Ge", "Ge", "Ge", "V", "V", "V", "V", "V", "V", "V", "V", "V", "V", "B", "B", "B", "B", "B", "B", "B", "B", "B", "B", "B", "B", "B", "B", "B", "B", "B", "B", "B", "B", "V", "V", "V", "V", "V", "V", "V", "V", "V", "V", "B", "B", "B", "B", "B", "B", "B", "B", "B", "B", "B", "B", "B", "B", "B", "B", "B", "B", "B", "B", "V", "V", "V", "V", "V", "V", "V", "V", "V", "V", "V", "V", "V", "V", "V", "V", "V", "V", "V", "V", "B", "B", "B", "B", "B", "B", "B", "B", "B", "B", "B", "B", "B", "B", "B", "B", "B", "B", "B", "B"], "cartesian_positions_angstrom": [[-5.0, -5.052, -15.429], [-0.987, -5.052, -15.429], [-2.999, -7.141, -15.425], [1.014, -7.141, -15.425], [-7.0, -2.962, -15.423], [-2.987, -2.962, -15.423], [-0.99, -9.224, -15.414], [-5.003, -9.224, -15.414], [-4.999, -0.876, -15.411], [-0.985, -0.876, -15.411], [-2.993, -5.05, -14.554], [-7.006, -5.05, -14.554], [-5.006, -7.145, -14.54], [-0.993, -7.145, -14.54], [-0.982, -2.956, -14.539], [-4.995, -2.956, -14.539], [-2.99, -0.874, -14.517], [-7.003, -0.874, -14.517], [-2.998, -9.228, -14.521], [1.015, -9.228, -14.521], [-1.994, -6.098, -13.632], [-6.008, -6.098, -13.632], [-4.002, -8.186, -13.63], [0.011, -8.186, -13.63], [-5.997, -1.911, -13.62], [-1.984, -1.911, -13.62], [0.019, -4.004, -13.636], [-3.994, -4.004, -13.636], [-1.992, -10.266, -13.619], [-6.005, -10.266, -13.619], [-1.989, -4.001, -12.95], [-6.003, -4.001, -12.95], [-3.999, -6.093, -12.949], [0.014, -6.093, -12.949], [-3.995, -1.928, -12.848], [0.018, -1.928, -12.848], [-1.992, -8.189, -12.862], [-6.006, -8.189, -12.862], [-3.997, -10.255, -12.838], [0.016, -10.255, -12.838], [-6.01, -6.024, -11.194], [-1.996, -6.024, -11.194], [-3.978, -4.069, -11.082], [0.035, -4.069, -11.082], [0.016, -8.029, -11.108], [-3.997, -8.029, -11.108], [-6.001, -2.085, -11.086], [-1.988, -2.085, -11.086], [-1.991, -10.297, -11.088], [-6.004, -10.297, -11.088], [-6.018, -3.383, -8.72], [-2.005, -3.383, -8.72], [-6.019, -5.805, -7.909], [-2.006, -5.805, -7.909], [0.0, -7.069, -8.689], [-4.013, -7.069, -8.689], [0.006, -0.008, -8.578], [-4.007, -0.008, -8.578], [0.002, -2.322, -7.756], [-4.012, -2.322, -7.756], [0.005, -9.301, -7.738], [-4.008, -9.301, -7.738], [0.0, -2.317, -5.325], [0.0, -9.268, -5.325], [-4.013, -2.317, -5.325], [-4.013, -9.268, -5.325], [-6.02, -5.793, -5.325], [-2.007, -5.793, -5.325], [-6.02, -1.158, -4.506], [-6.02, -8.11, -4.506], [-2.007, -1.158, -4.506], [-2.007, -8.11, -4.506], [-4.013, -4.634, -4.506], [0.0, -4.634, -4.506], [-6.02, -1.158, -2.048], [-6.02, -8.11, -2.048], [-2.007, -1.158, -2.048], [-2.007, -8.11, -2.048], [-4.013, -4.634, -2.048], [0.0, -4.634, -2.048], [-4.013, 0.0, -1.229], [-4.013, -6.951, -1.229], [0.0, 0.0, -1.229], [0.0, -6.951, -1.229], [-2.007, -3.476, -1.229], [-6.02, -3.476, -1.229], [-4.013, 0.0, 1.229], [-4.013, -6.951, 1.229], [0.0, 0.0, 1.229], [0.0, -6.951, 1.229], [-2.007, -3.476, 1.229], [-6.02, -3.476, 1.229], [0.0, -9.268, 2.048], [-2.007, -5.793, 2.048], [-4.013, -9.268, 2.048], [-6.02, -5.793, 2.048], [0.0, -2.317, 2.048], [-4.013, -2.317, 2.048], [0.0, -9.268, 4.506], [-2.007, -5.793, 4.506], [-4.013, -9.268, 4.506], [-6.02, -5.793, 4.506], [0.0, -2.317, 4.506], [-4.013, -2.317, 4.506], [-6.02, -8.11, 5.325], [0.0, -4.634, 5.325], [-2.007, -8.11, 5.325], [-4.013, -4.634, 5.325], [-6.02, -1.158, 5.325], [-2.007, -1.158, 5.325], [-2.007, -1.126, 7.737], [-6.02, -1.126, 7.737], [-2.009, -8.107, 7.755], [-6.022, -8.107, 7.755], [-6.021, -10.422, 8.576], [-2.008, -10.422, 8.576], [-6.015, -3.359, 8.685], [-2.002, -3.359, 8.685], [0.005, -4.623, 7.91], [-4.008, -4.623, 7.91], [-4.017, -7.047, 8.721], [-0.004, -7.047, 8.721], [0.004, -0.142, 11.085], [-4.009, -0.142, 11.085], [0.004, -8.356, 11.08], [-4.009, -8.356, 11.08], [-2.001, -2.41, 11.105], [-6.015, -2.41, 11.105], [-2.014, -6.373, 11.088], [-6.028, -6.373, 11.088], [0.014, -4.416, 11.189], [-3.999, -4.416, 11.189], [-2.001, -0.186, 12.832], [-6.014, -0.186, 12.832], [-4.005, -2.253, 12.855], [0.008, -2.253, 12.855], [-6.016, -8.514, 12.841], [-2.002, -8.514, 12.841], [-1.997, -4.348, 12.941], [-6.011, -4.348, 12.941], [-4.008, -6.44, 12.944], [0.006, -6.44, 12.944], [-4.006, -0.175, 13.612], [0.008, -0.175, 13.612], [-6.016, -6.437, 13.628], [-2.003, -6.437, 13.628], [-0.0, -8.531, 13.613], [-4.014, -8.531, 13.613], [-1.995, -2.256, 13.623], [-6.008, -2.256, 13.623], [-4.002, -4.343, 13.626], [0.011, -4.343, 13.626], [-2.999, -1.213, 14.514], [-7.012, -1.213, 14.514], [1.006, -9.567, 14.509], [-3.008, -9.567, 14.509], [-1.002, -7.486, 14.531], [-5.016, -7.486, 14.531], [-5.004, -3.296, 14.532], [-0.99, -3.296, 14.532], [1.01, -5.391, 14.547], [-3.004, -5.391, 14.547], [-0.999, -9.565, 15.403], [-5.012, -9.565, 15.403], [-0.994, -1.218, 15.406], [-5.007, -1.218, 15.406], [1.003, -7.48, 15.414], [-3.01, -7.48, 15.414], [-2.998, -3.3, 15.417], [-7.011, -3.3, 15.417], [-5.01, -5.389, 15.421], [-0.997, -5.389, 15.421], [-0.994, -3.303, 16.283], [1.008, -9.564, 16.27], [-3.002, -1.219, 16.273], [-5.007, -3.303, 16.283], [1.009, -5.39, 16.288], [-1.0, -7.478, 16.28], [-3.006, -9.564, 16.27], [-7.015, -1.219, 16.273], [-3.004, -5.39, 16.288], [-5.013, -7.478, 16.28], [-2.001, -2.261, 17.219], [0.008, -8.52, 17.218], [-4.008, -0.177, 17.214], [-6.014, -2.261, 17.219], [0.006, -4.346, 17.226], [-2.0, -6.434, 17.223], [-4.006, -8.52, 17.218], [0.006, -0.177, 17.214], [-4.007, -4.346, 17.226], [-6.013, -6.434, 17.223], [-2.001, -4.346, 17.927], [-2.001, -0.177, 17.918], [-4.008, -2.259, 17.923], [-6.014, -4.346, 17.927], [0.007, -6.436, 17.928], [-2.0, -8.522, 17.919], [-6.014, -0.177, 17.918], [0.006, -2.259, 17.923], [-4.006, -6.436, 17.928], [-6.013, -8.522, 17.919], [-2.0, -2.262, 19.57], [0.006, -8.52, 19.562], [-4.007, -0.18, 19.566], [-6.014, -2.262, 19.57], [0.005, -4.344, 19.57], [-2.002, -6.43, 19.561], [-4.007, -8.52, 19.562], [0.007, -0.18, 19.566], [-4.008, -4.344, 19.57], [-6.015, -6.43, 19.561], [-2.002, -4.346, 20.271], [-2.0, -0.178, 20.27], [-4.007, -2.262, 20.275], [-6.015, -4.346, 20.271], [0.006, -6.431, 20.266], [-2.001, -8.519, 20.263], [-6.014, -0.178, 20.27], [0.006, -2.262, 20.275], [-4.008, -6.431, 20.266], [-6.014, -8.519, 20.263], [-3.002, -3.302, 21.219], [-1.0, -9.563, 21.207], [-5.013, -1.22, 21.216], [-7.015, -3.302, 21.219], [-0.995, -5.387, 21.209], [-3.004, -7.476, 21.201], [-5.014, -9.563, 21.207], [-0.999, -1.22, 21.216], [-5.008, -5.387, 21.209], [1.01, -7.476, 21.201]]}}], "notes_on_the_results": {"notes": ["at hole barriers under 0.02 eV the Fermi level is inside r²SCAN's own valence band, whose holes may hold the barrier up", "the search could add or remove atoms at the chemical potentials given, as if from a reservoir, and the interface energy includes what that gained; had the two crystals been their only source, with pure elements left over, the same cells would give 2.57 J/m², or less if those elements reacted in turn"]}, "run_times": ["structure search with the learned potential PET-MAD, 3 runs (232 to 337 atoms): 1,158 to 1,929 s each on 16 vCPUs (AMD EPYC, Intel Xeon).", "r²SCAN relaxation in our DFT code (337 atoms): 292 s on 60 vCPUs (Intel Xeon).", "r²SCAN single point in our DFT code (337 atoms): 521 s on 60 vCPUs (AMD EPYC).", "r²SCAN relaxation in our DFT code (232 atoms): 452 s on 16 vCPUs (Intel Xeon).", "r²SCAN single point in our DFT code (232 atoms): 276 s on 60 vCPUs (AMD EPYC)."]}